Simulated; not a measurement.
{"formula": "CaMgSi2O6", "space_group": "C2/c", "property": "point defect", "of": {"defect": "Ca vacancy"}, "method": {"name": "r²SCAN supercell at one k-point, searched from several starting structures in PBEsol, corrected for its size, and set against HSE06's band edges", "program": "VASP 6.6.1, with our DFT code for the band edges and the permittivity, and pydefect 0.10.1 for the correction"}, "notes": ["Charges from +4 to −2 were calculated, in a supercell of 60 atoms whose images lie 9.6 Å apart. There, at one mean-value k-point, away from Γ, VASP relaxed 59 defect structures with PBEsol, and then, with r²SCAN, the best at each charge that the defect held. A relaxation stops, often at its first step in the second functional, once it is predicted to gain under 4 meV more in the first or 8 meV in the second, and that gain is counted. One that runs out of steps may have up to 50 meV left. The size correction (after Kumagai and Oba) uses a static permittivity of 6.0 to 7.0 by axis.", "Only the nearest neighbours are listed, so longer bonds may be left out.", "The remaining notes are on the crystal's structure and ground state.", "The gap in r²SCAN is typically 20 to 30% too narrow, by our tests."], "caution": "Some of these results are doubtful; see the notes after them.", "structure": {"cell": {"a": 10.012, "b": 9.699, "c": 5.505, "beta": 110.84}, "sites": [["Ca", "4e", 0, 0.107, 0.25], ["Mg", "4e", 0, 0.7601, 0.25], ["Si", "8f", 0.1996, 0.417, 0.1987], ["O", "8f", 0.1143, 0.2751, 0.1114], ["O", "8f", 0.1272, 0.096, 0.6861], ["O", "8f", 0.1547, 0.4882, 0.4315]], "relaxed_in": "r²SCAN", "starting_structure": "a calculated one from the Materials Project"}, "values": {"stable_charges": null, "transition_levels": null, "formation_energy_with_fermi_level_at_valence_band_top_eV": null, "formation_energy_with_fermi_level_in_mid_gap_eV": null}, "ground_state": {"method": "r²SCAN", "program": "our DFT code", "energy_above_hull_meV_per_atom": 80, "magnetic_order": "none"}, "notes_on_the_results": {"notes": ["The band edges are HSE06's, by our DFT code, 6.5 eV apart. Aligned by the mean electrostatic potential, HSE06's valence-band top lies 0.84 eV below r²SCAN's, and its conduction-band bottom 0.30 eV above r²SCAN's, whose gap is 5.36 eV with the supercell's settings. Unless it is said below, a deep level stays put while those edges move, so its depth changes by that edge's shift.", "The defect's levels aren't settled, since at a charge of +4 and +2 the whole cell rearranged.", "The study goes on without counting those runs of the defect, so none of the numbers below is settled. As the Fermi level rises through the gap, the defect's charge goes from +2 to −1, then −2. (+2/−1) isn't settled: at a charge of 0, a further hole may well be held like the one before it, but this method can't show by how much. The charge of +2 may not be stable at all, since the state at a charge of 0 may lie lower. (−1/−2) lies 2.87 eV above the valence-band top and 3.64 eV below the conduction-band bottom: its hole traps itself on a single O (one with 1 Mg and 1 Si neighbours). That comes from the closed shell's own orbital, counted from the band edge, which avoids the self-interaction that spreads such a carrier. This level moves with that edge, so HSE06's shift is no part of its depth.", "At a charge of −2, its 6 nearest O (at first 2.27 to 2.44 Å away) move by 0.1 to 0.3 Å outwards. At a charge of +2, one O atom nearby moves 2.2 Å, into the empty site, and then has 2 O at 1.43 to 1.52 Å. At a charge of −1 the defect has the trapped hole. 85% of its orbital is on one O. The O's bond to Si, of 1.57 Å, lengthens by 0.11 Å, and its bond to Mg, of 1.87 Å, lengthens by 0.13 Å.", "Formation energy, not settled: 1.62 eV with the Fermi level in mid-gap (3.03 eV at the valence-band top and −4.88 eV at the conduction-band bottom), under the conditions of growth that favour the defect most, with a chemical potential, counted from the element at 0 K, of −6.22 eV for Ca, in equilibrium with O₂ gas at 1000 K and 1 bar, solid CaSiO₃ from the Materials Project and solid SiO₂ from the Materials Project. Under the conditions that favour it least, it costs 3.71 eV more. Where the energy is below zero, the defect would form until it had moved the Fermi level. These energies put the crystal 65 meV per atom above its competing phases of other formulas, so it is taken as level with them, which narrows the chemical potentials' range or fixes them.", "At a charge of −1 the defect can capture an electron from the conduction-band bottom, which frees 3.64 eV. Its luminescence isn't settled, since its levels aren't, so these numbers are only for information. The atoms then move, by 1.7 amu^½ Å in mass-weighted distance, and give 1.31 eV to phonons, so the emission peaks at 2.33 eV. Of that relaxation, 0.47 eV is the correction for the cell's size, mostly for the ions' polarisation beyond it. The motion and its forces are only those within the cell. By the forces that set off that motion, the phonons' mean energy is 88 meV, and so the Huang–Rhys factor is 15. That makes the band 0.80 eV wide at half its height in the cold, and 0.83 eV at 300 K. The two states' parabolas cross 1.0 eV up, which is the classical barrier to capture without light. Any error in HSE06's gap passes into these energies.", "At a charge of +4, +2 and 0 at least one starting structure didn't settle, or rearranged the whole cell, and is left out. At a charge of 0 or above, the vacancy's holes can bond the anions around it in many ways. So further starting structures brought those anions together, or moved one towards the empty site. The most promising new structures, if any, were also relaxed in r²SCAN, and count where it finds them clearly lower. A still lower one isn't ruled out.", "These further numbers aren't settled. States at a charge of +4 and +2 aren't counted, since the whole cell rearranged. If they are counted, then by r²SCAN's own states, at +4, +3, +2, +1, 0, −1 and −2, without the trapped one, the metastable (0/−1) lies 0.77 eV above the valence-band top, (+2/−1) lies 1.56 eV above the valence-band top and the uncounted state at a charge of +4 misses being stable by 0.51 eV.", "The remaining notes are on the crystal's structure and ground state.", "The crystal lies 80 meV per atom above another structure of this formula, a measured one (COD 1000007) in space group C2/c too but with its atoms arranged differently."], "on_the_method": {"known_error": "This sort of defect wasn't checked systematically, but donors' levels deeper than 0.1 eV were 0.4 eV from measured ones on average, and anion vacancies' 0.6 eV; formation energies were 0.5 eV off for Schottky and Frenkel pairs, nearly all in halides, and a like calculation of neutral oxygen vacancies was 0.8 eV off."}}, "run_times": {"this_property": ["Our DFT code, r²SCAN single point (20 atoms, 36 k-points): 12 s on 4 vCPUs (AMD EPYC).", "Our DFT code, HSE06 single point with band energies (20 atoms, 24 k-points, bands at 1 k-point): 49 s on 16 vCPUs (AMD EPYC).", "Our DFT code, r²SCAN single point with band energies (20 atoms, 75 k-points, bands at 4 k-points): 17 s on 4 vCPUs (AMD EPYC).", "Our DFT code, r²SCAN DFPT Γ-point phonons, permittivity and Born charges with their ground state (20 atoms, 36 k-points, further k-points of its own for the field's response): 26 s on 16 vCPUs (AMD EPYC).", "pydefect, finite-size charge corrections, 68 runs: 1 to 3 s each on 4 vCPUs, summing to 2.5 min.", "Its runs, timed or not, include those on the perfect crystal, and any on an element, but not those behind its hull of competing phases."]}}